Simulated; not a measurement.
{"series": "Ions by the loss of X from Al(OiPr)X, in the gas", "what_changes": "the ligand X", "about": "These values are gathered from the members' own records, and the series may have further members that aren't given here. A pair of members is compared in the methods that have both. The methods disagree on it if two put it in opposite orders, each by more than any stated margin, and it's otherwise too close to tell if one is within that margin. Signs are counted likewise. A percentage is null where the mean size is within the margin. Agreement between methods doesn't show that they're right.", "quantities": [{"quantity": "the threshold at 0 K of dissociative attachment, with the electron on what is lost, in eV", "methods_and_checks": ["A threshold is the least energy that an electron has to bring for the parts at rest, with no barrier or resonance calculated, and a negative one means that the step gives out energy. Single points in PySCF, in a triple-zeta basis with diffuse functions (quadruple zeta for CCSD(T)), on ωB97X-D3(BJ) structures, with a shared spin–orbit shift and, unless the value is vertical, zero-point energy. A member may never have been made. Each ion has the lowest form that any start reached. Other isomers weren't searched for, and may lie lower. Thresholds of attachment aren't checked against measurements."], "members": [{"member": "e⁻ + AlH(OiPr) → Al(OiPr) + H⁻ (X = H)", "ωB97M-V": 0.52, "PBE0-D3(BJ)": 0.89, "r²SCAN-D4": 0.98, "B2GP-PLYP-D3(BJ)": 0.9, "CCSD(T)": 0.7}, {"member": "e⁻ + AlMe(OiPr) → Al(OiPr) + CH3⁻ (X = Me)", "ωB97M-V": 1.19, "PBE0-D3(BJ)": 1.54, "r²SCAN-D4": 1.61, "B2GP-PLYP-D3(BJ)": 1.39, "CCSD(T)": 1.28}, {"member": "e⁻ + AlCl(OiPr) → Al(OiPr) + Cl⁻ (X = Cl)", "ωB97M-V": -0.77, "PBE0-D3(BJ)": -0.45, "r²SCAN-D4": -0.29, "B2GP-PLYP-D3(BJ)": -0.54, "CCSD(T)": -0.59}, {"member": "e⁻ + Al(OiPr)2 → Al(OiPr) + OiPr⁻ (X = OiPr, isopropoxo)", "ωB97M-V": 0.85, "PBE0-D3(BJ)": 1.1, "r²SCAN-D4": 1.22, "B2GP-PLYP-D3(BJ)": 1.08, "CCSD(T)": 1.01}], "agreement": {"margin": 0.05, "all methods": {"on_each_member's_sign": {"agree": 4, "disagree": 0}, "on_each_pair's_order": {"agree": 6, "disagree": 0}}, "PBE0-D3(BJ) against ωB97M-V": {"on_each_member's_sign": {"agree": 4, "disagree": 0}, "on_each_pair's_order": {"agree": 6, "disagree": 0}, "mean_difference": 0.323, "mean_absolute_difference_as_percent_of_the_mean_size": 38.7, "mean_absolute_difference_in_changes_between_members_as_percent_of_their_mean_size": 6.3}, "r²SCAN-D4 against ωB97M-V": {"on_each_member's_sign": {"agree": 4, "disagree": 0}, "on_each_pair's_order": {"agree": 6, "disagree": 0}, "mean_difference": 0.433, "mean_absolute_difference_as_percent_of_the_mean_size": 52.0, "mean_absolute_difference_in_changes_between_members_as_percent_of_their_mean_size": 6.0}, "B2GP-PLYP-D3(BJ) against ωB97M-V": {"on_each_member's_sign": {"agree": 4, "disagree": 0}, "on_each_pair's_order": {"agree": 6, "disagree": 0}, "mean_difference": 0.26, "mean_absolute_difference_as_percent_of_the_mean_size": 31.2, "mean_absolute_difference_in_changes_between_members_as_percent_of_their_mean_size": 8.7}, "CCSD(T) against ωB97M-V": {"on_each_member's_sign": {"agree": 4, "disagree": 0}, "on_each_pair's_order": {"agree": 6, "disagree": 0}, "mean_difference": 0.153, "mean_absolute_difference_as_percent_of_the_mean_size": 18.3, "mean_absolute_difference_in_changes_between_members_as_percent_of_their_mean_size": 4.7}}}, {"quantity": "the threshold at 0 K of dissociative ionisation, in eV", "methods_and_checks": ["A threshold is the least energy that an electron has to bring for the parts at rest, with no barrier or resonance calculated, and a negative one means that the step gives out energy. Single points in PySCF, in a triple-zeta basis with diffuse functions (quadruple zeta for CCSD(T)), on ωB97X-D3(BJ) structures, with a shared spin–orbit shift and, unless the value is vertical, zero-point energy. A member may never have been made. Each ion has the lowest form that any start reached. Other isomers weren't searched for, and may lie lower. The check that follows covers only the members that are marked as within it. On 16 measured thresholds of dissociative ionisation (of halomethanes, three hydrides and three carbonyls), ωB97M-V is off by a mean of 0.25 eV (2.1%), which passes the limit of 3% that was set beforehand, as do its trends."], "members": [{"member": "e⁻ + AlH(OiPr) → Al(OiPr)⁺ + H + 2 e⁻ (X = H)", "ωB97M-V": 9.95, "PBE0-D3(BJ)": 9.95, "r²SCAN-D4": 9.97, "B2GP-PLYP-D3(BJ)": 9.86, "CCSD(T)": 10.01}, {"member": "e⁻ + AlMe(OiPr) → Al(OiPr)⁺ + CH3 + 2 e⁻ (X = Me)", "ωB97M-V": 9.91, "PBE0-D3(BJ)": 9.94, "r²SCAN-D4": 9.79, "B2GP-PLYP-D3(BJ)": 9.79, "CCSD(T)": 9.92}, {"member": "e⁻ + AlCl(OiPr) → Al(OiPr)⁺ + Cl + 2 e⁻ (X = Cl)", "ωB97M-V": 11.48, "PBE0-D3(BJ)": 11.56, "r²SCAN-D4": 11.59, "B2GP-PLYP-D3(BJ)": 11.42, "CCSD(T)": 11.51}, {"member": "e⁻ + Al(OiPr)2 → Al(OiPr)⁺ + OiPr + 2 e⁻ (X = OiPr, isopropoxo)", "ωB97M-V": 11.24, "PBE0-D3(BJ)": 11.21, "r²SCAN-D4": 11.2, "B2GP-PLYP-D3(BJ)": 11.31, "CCSD(T)": 11.42}], "agreement": {"margin": 0.05, "all methods": {"on_each_member's_sign": {"agree": 4, "disagree": 0}, "on_each_pair's_order": {"agree": 5, "disagree": 0, "too_close_to_tell": 1}}, "PBE0-D3(BJ) against ωB97M-V": {"on_each_member's_sign": {"agree": 4, "disagree": 0}, "on_each_pair's_order": {"agree": 5, "disagree": 0, "too_close_to_tell": 1}, "mean_difference": 0.02, "mean_absolute_difference_as_percent_of_the_mean_size": 0.3, "mean_absolute_difference_in_changes_between_members_as_percent_of_their_mean_size": 6.0}, "r²SCAN-D4 against ωB97M-V": {"on_each_member's_sign": {"agree": 4, "disagree": 0}, "on_each_pair's_order": {"agree": 5, "disagree": 0, "too_close_to_tell": 1}, "mean_difference": -0.0075, "mean_absolute_difference_as_percent_of_the_mean_size": 0.7, "mean_absolute_difference_in_changes_between_members_as_percent_of_their_mean_size": 12.5}, "B2GP-PLYP-D3(BJ) against ωB97M-V": {"on_each_member's_sign": {"agree": 4, "disagree": 0}, "on_each_pair's_order": {"agree": 5, "disagree": 0, "too_close_to_tell": 1}, "mean_difference": -0.05, "mean_absolute_difference_as_percent_of_the_mean_size": 0.8, "mean_absolute_difference_in_changes_between_members_as_percent_of_their_mean_size": 10.0}, "CCSD(T) against ωB97M-V": {"on_each_member's_sign": {"agree": 4, "disagree": 0}, "on_each_pair's_order": {"agree": 5, "disagree": 0, "too_close_to_tell": 1}, "mean_difference": 0.07, "mean_absolute_difference_as_percent_of_the_mean_size": 0.7, "mean_absolute_difference_in_changes_between_members_as_percent_of_their_mean_size": 9.0}}}]}